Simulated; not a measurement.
{"formula": "La2PtSi3", "space_group": "P6/mmm", "property": "orbital make-up of the electronic states", "method": {"name": "r²SCAN, with Löwdin's projections of the states", "program": "our DFT code", "known_error": "In our tests on 61 crystals, our DFT code and VASP agreed within 0.05 eV on a centre and 1 point on a share nine times in ten, but another choice of orbitals often changes a share by 10 to 60% of itself, and typically moves a centre by 0.1 eV, or by 0.3 for an early metal's d and 0.7 for a metal's p."}, "notes": ["Our DFT code projects the states on free atoms' orbitals, made orthogonal by Löwdin's method, and our own script averages over energy, so counts and shares are approximate.", "A shell's centre is the mean energy of the middle 80% of its filled states, over all its element's atoms, and its marks are the means around their 10% and 90% points. Its count includes its share of the bonds, so a formally empty shell has one too.", "Energies are from the Fermi level, and states are counted down to −12 eV, or −17 for La 5d and Si 3p. A shell may have gaps between its marks, so its centre is a mean and needn't be a level. Weight in a distant band can pull a mark far out, and the centre too.", "Densities of states are of both spins, and are converged to about 5%, except beside narrow peaks and in dips. Those at the Fermi level are averaged over about 0.1 eV, so beside a steep edge they take in its tail.", "The rest of the states lies in shells that aren't named, such as most elements' outer s, or in no orbital, as between the atoms. Most metals' empty p shells aren't projected on, so their neighbours' counts and shares take in part of that weight.", "The d shell of La is wide enough to take in part of the neighbours' states, so its weight in the filled states and at the Fermi level can be too high.", "The f shell of La is empty in the free atom, so its count is mixed in from other states, and its weight in the filled states and at the Fermi level depends much on the projection.", "These states are calculated without spin–orbit coupling, which would split Pt 5d."], "structure": {"cell": {"a": 8.281, "c": 4.447}, "sites": [["La", "1a", 0, 0, 0], ["La", "3f", 0.5, 0, 0], ["Pt", "2d", "1/3", "2/3", 0.5], ["Si", "6m", 0.166, 0.332, 0.5]], "relaxed_in": "r²SCAN", "starting_structure": "a calculated one, made by putting other elements into a structure from the Materials Project or the Crystallography Open Database and relaxing it with the learned potential PET-OMat"}, "values": {"filled_shells": {"La 5d": {"electrons_per_atom": 2.1, "centre_eV": -2.52, "lower_mark_eV": -7.6, "upper_mark_eV": -0.3}, "La 4f": {"electrons_per_atom": 0.2, "centre_eV": -2.0, "lower_mark_eV": -5.4, "upper_mark_eV": -0.2}, "Pt 5d": {"electrons_per_atom": 8.9, "centre_eV": -3.91, "lower_mark_eV": -5.5, "upper_mark_eV": -2.1}, "Si 3p": {"electrons_per_atom": 2.9, "centre_eV": -3.28, "lower_mark_eV": -7.1, "upper_mark_eV": -1.0}}, "states_at_the_fermi_level_per_eV_per_atom": 0.5, "mean_states_per_eV_per_atom_in_ranges_from_the_fermi_level": {"−1.5 to 0 eV": 0.48, "−0.3 to 0 eV": 0.48, "0 to 0.3 eV": 0.36, "0 to 1.5 eV": 0.47}, "shares_at_the_fermi_level_percent": {"La 5d": 51, "Si 3p": 25, "Pt 5d": 8, "La 4f": 6, "the rest": 10}, "states_at_the_fermi_level_per_eV_per_atom_of_its_element": {"La 5d": 0.76, "La 4f": 0.085, "Pt 5d": 0.24, "Si 3p": 0.25}}, "ground_state": {"method": "r²SCAN", "program": "our DFT code", "energy_above_hull_meV_per_atom": 0, "magnetic_order": "none"}, "notes_on_the_results": {"notes": ["Within 1.5 eV of the Fermi level the density of states, per eV and atom and averaged over about 0.1 eV, is highest (1.00) at +1.40 eV. Within 1.5 eV of the Fermi level it is lowest (0.24) at +0.35 eV."]}, "run_times": {"this_property": ["Our DFT code, r²SCAN single point with density of states (12 atoms, 200 k-points, 1,215-point k-mesh for the density of states): 16 s on 16 vCPUs (AMD EPYC)."]}}